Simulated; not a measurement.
{"formula": "Rb3ScCr2S6", "space_group": "C2/m", "property": "magnetic ground state among collinear orders", "method": {"name": "r²SCAN", "program": "dft", "known_error": "On insulators without a U in our tests, it told rightly whether a magnet has a net moment or is an antiferromagnet in 124 of 135, missed measured ordered moments by 0.4 μB on average, and gave an order to 9 of 22 that really have none. Its competing phases and elements may have used any of our builds. Put on one zero, their energies agreed within 0.13 meV per atom in nine of ten, but about one magnetic run in fifty ended in another state."}, "notes": ["The moments are spins alone, and a site's is that within a sphere whose radius is about 0.4 of its atom's shortest bond.", "A label such as S1 counts that element's sites, in the structure's order."], "caution": "Some of these results are doubtful; see the notes after them.", "values": {"magnetic_order": "ferromagnetic", "kind_of_order_is_decided_in_this_method": false, "net_moment_μB_per_formula_unit": 6.0, "magnetisation_T": 0.26, "site_moments_μB": {"Cr": 2.85, "S1": -0.05, "S2": -0.05}, "list_of_orders": [{"order": "spins opposed in none of the Cr–Cr pairs at 3.72 Å and all at 7.80 Å", "energy_meV_per_magnetic_atom": -0.2}, {"order": "parallel spins", "energy_meV_per_magnetic_atom": 0}, {"order": "spins opposed in 1/3 of the Cr–Cr pairs at 3.72 Å and half at 7.80 Å", "energy_meV_per_magnetic_atom": 8.3}, {"order": "spins opposed in 1/3 of the Cr–Cr pairs at 3.72 Å and none at 7.80 Å", "energy_meV_per_magnetic_atom": 8.7}, {"order": "spins opposed in all of the Cr–Cr pairs at 3.72 Å and all at 7.80 Å", "energy_meV_per_magnetic_atom": 29}]}, "structure": {"cell": {"a": 6.452, "b": 11.174, "c": 7.798, "beta": 106.04}, "sites": [["Rb", "2a", 0, 0, 0], ["Rb", "4g", 0, 0.3369, 0], ["Sc", "2d", 0, 0.5, 0.5], ["Cr", "4h", 0, 0.1668, 0.5], ["S", "4i", 0.2105, 0, 0.6739], ["S", "8j", 0.2323, 0.3262, 0.6753]], "relaxed_in": "r²SCAN", "starting_structure": "a calculated one from the Alexandria database"}, "ground_state": {"method": "r²SCAN", "program": "dft", "energy_above_hull_meV_per_atom": 20}, "notes_on_the_results": {"notes": ["By their coarse meshes of k-points, the list's energies can be several meV off.", "The magnetic order is undecided, since the lowest states are too close to rank with confidence. One of them has opposed spins and no net moment, and the values are for another.", "No state is clearly lower than this one, of those found from 12 collinear starts. The list's distances and energies, per Cr, are from rougher runs with fewer k-points, on the structure relaxed from parallel spins. With the full k-points, and relaxed only where that promised a gain, the best other state lies 0.2 meV per Cr lower. That is so slight that parallel spins are shown by convention. The gap depends on the order: in r²SCAN and on the same k-points, another state, with opposed spins and no net moment, has a gap that is 0.11 eV wider. The list leaves out further states, from +8.8 up.", "Without a U, the gap in r²SCAN of a compound with moments on an open d shell can be several times too narrow."]}}